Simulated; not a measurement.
{"formula": "Sc2SnSe", "space_group": "Pmmn", "property": "Bader charges", "method": {"name": "r²SCAN, with Bader's analysis of the density", "program": "our DFT code", "known_error": "In our tests on over 100 crystals, our DFT code's and VASP's mean charges of an element differed by 0.01 e in the median, and by about 0.3 e at most, in perchlorates, where our DFT code's match a calculation with all the electrons."}, "notes": ["Sites are numbered by element in the order of the structure's list, and are given only where an element's atoms differ by 0.05 e or more.", "A Bader charge is not an oxidation state: in a salt it's usually smaller, and in an alloy it also counts how the atoms share the space.", "Our own script averages the atoms' charges, and gives any maximum of the density on a bond between two like atoms of a non-metal or metalloid to those atoms.", "Electrons between the atoms, as in an electride, count as an atom's unless the density has a maximum there.", "The values leave out spin–orbit coupling."], "structure": {"origin_choice": 2, "cell": {"a": 3.847, "b": 5.745, "c": 8.303}, "sites": [["Sc", "2a", 0.25, 0.25, 0.1179], ["Sc", "2a", 0.25, 0.25, 0.641], ["Sn", "2b", 0.25, 0.75, 0.624], ["Se", "2b", 0.25, 0.75, 0.117]], "relaxed_in": "r²SCAN", "starting_structure": "a calculated one from the Alexandria database"}, "values": {"mean_charges_e": {"Sc": 1.55, "Sn": -1.63, "Se": -1.48}, "charges_of_unlike_sites_e": {"Sc1": 1.58, "Sc2": 1.52}, "mean_basin_volumes_Å3": {"Sc": 12.2, "Sn": 36.7, "Se": 30.7}}, "ground_state": {"method": "r²SCAN", "program": "our DFT code", "energy_above_hull_meV_per_atom": 68, "magnetic_order": "none"}, "run_times": {"this_property": ["Our DFT code, r²SCAN single point with Bader charges (8 atoms, 490 k-points): 44 s on 4 vCPUs (Intel Xeon)."]}}